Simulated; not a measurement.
{"formula": "CaPdIrO6", "space_group": "P-31c", "property": "refractive index and optical absorption", "method": {"name": "r²SCAN by independent particles, moved to HSE06's gap, without excitons, local fields, phonons or spin–orbit coupling", "program": "dft", "known_error": "We have no test on magnets, and in our tests on 54 other crystals with direct gaps over 1.2 eV, it missed the refractive index measured below the gap by 3% on average."}, "notes": ["Spin–orbit coupling, which is left out, may change the gap and this spectrum.", "The onsets share the error of HSE06's gap. In our one test on a magnet of a 4d or 5d metal HSE06's gap was about 2 eV wider than the measured one, and in 44 magnetic insulators of 3d metals it missed by 0.7 eV on average.", "Coordinates of k are in the reciprocal axes of the conventional cell.", "The remaining notes are on the crystal's structure and ground state.", "The magnetic orders were compared without spin–orbit coupling, which is strong on Ir, and can change which is lowest.", "r²SCAN can choose the wrong magnetic order, or give one to a crystal that really has none."], "caution": "Some of these results are doubtful; see the notes after them.", "values": {"refractive_index_at_long_wavelengths": 2.69, "electronic_permittivity": 7.25, "refractive_index_at_589_nm": 3.51, "birefringence_at_long_wavelengths": 0.319, "birefringence_at_589_nm": 0.006, "abbe_number": null, "onset_of_direct_absorption_at_1_per_μm_eV": 2.02, "onset_above_band_gap_eV": 0.1, "onset_of_direct_absorption_at_10_per_μm_eV": 2.16, "direct_absorption_at_589_nm_per_μm": 8.9, "efficiency_of_an_ideal_solar_cell_0.5_μm_thick_by_direct_absorption_percent": 21.1}, "structure": {"cell": {"a": 5.168, "c": 9.963}, "sites": [["Ca", "2b", 0, 0, 0], ["Pd", "2c", "1/3", "2/3", 0.25], ["Ir", "2d", "2/3", "1/3", 0.25], ["O", "12i", 0.0092, 0.3691, 0.6434]], "relaxed_in": "r²SCAN", "starting_structure": "a calculated one from the Alexandria database"}, "ground_state": {"method": "r²SCAN", "program": "dft", "energy_above_hull_meV_per_atom": 14, "magnetic_order": "antiferromagnetic"}, "notes_on_the_results": {"notes": ["Every transition is moved up by 1.15 eV, which makes the least direct gap 2.02 eV, as in HSE06. The band gap in HSE06 is 1.92 eV, and without phonons nothing is absorbed between the two.", "The transition across r²SCAN's least direct gap, at a point near k = (0.43, 0, 0.25), is weak: its Kane energy 2|p|²/m is 0.01 eV, as a mean over polarisations. No transition at that point up to 3.0 eV higher has a mean Kane energy of 1 eV.", "Up to 9 eV, the mean ε₂, smoothed, has peaks of 7.9 at 2.5 eV, 7.5 at 3.6 eV, 8.5 at 5.5 eV and 9.4 at 8.1 eV.", "Light of 589 nm lies above the direct gap, so the index there is the real part of a complex one, which we haven't tested and which can change fast with the wavelength. The mean index doesn't rise from 656 nm to 486, where it is 3.22 and 3.12, so it has no Abbe number.", "Sunlight (AM1.5G) offers 16.5 mA/cm² above the band gap of 1.92 eV, of which a film 500 nm thick on a mirror, with no reflection at its front, absorbs 14.2 by direct transitions. With only the radiative loss of a perfect absorber with that gap, a film's efficiency would be 21.1%. That is as uncertain as the absorption near the edge.", "The shift exceeds the gap that it corrects, so the strength of the absorption near the edge is uncertain. Where that absorption is strong, the index is uncertain too, even at long wavelengths. In a magnet one shift for all transitions is crude, and those within an ion's own shell, which colour many such crystals, are missing. If p, d or f levels of Ir form a band edge, spin–orbit coupling mixes them, which can brighten a weak or forbidden transition, though not one that parity forbids.", "The remaining notes are on the crystal's structure and ground state.", "Without a U, the gap in r²SCAN of a compound with moments on an open d shell can be several times too narrow."]}, "run_times": {"this_property": ["HSE06 single point with band energies (18 atoms, 48 k-points, bands at 4 k-points, spin-polarised): 96 s on 16 vCPUs (AMD EPYC).", "r²SCAN single point with independent-particle optics, 2 runs (18 atoms, 196 k-points, spin-polarised): 33 s (1 k-point for the optics, 54 empty bands) and 13 min (82 empty bands) on 16 vCPUs (AMD EPYC).", "Together these used 3.9 vCPU-hours."]}}